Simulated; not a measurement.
{"formula": "VMn2Rh", "space_group": "P4/mmm", "property": "optical response and colour of a metal", "method": {"name": "r²SCAN", "program": "dft", "known_error": "In our tests on 21 metals, its reflectance near 633 nm missed the measured one by 4 percentage points in the median, but by 19 to 28 in copper, TiN and AuAl₂, and in an earlier test by 38 in VN."}, "notes": ["The spectrum is that of independent particles, without local fields or spin–orbit coupling. The free electrons' damping isn't calculated, but taken as 0.1 eV. The transitions between bands are smeared by 0.1 eV, and their lifetimes, which would smooth peaks and dips, are left out.", "A reflectance is a flat surface's at normal incidence, and the colour is that of its mirror reflection in daylight. They and ε are means over polarisations. The film is free-standing and has that mean ε, and the sunlight is AM1.5G. The sphere is far smaller than the wavelength, and a value for a range is a mean over photon energy. The dip is the lowest clear local minimum from 390 to 750 nm, and its place is only rough.", "These are the figures of the magnetic order that is given, and can change much with that order. The plasma energy and colour can be far off if the moments are false.", "The lowest plasmon is taken as the first energy at which ε₁ rises through zero with an ε₂ under 2, or under 5 if that zero is sharp. The strongest peak of energy loss can lie far higher. Over 8 eV ε₁ often grazes zero, so the plasmon can be many eV wide, and another zero could have counted. Its energy hasn't been tested against measurement.", "The remaining notes are on the crystal's structure and ground state.", "r²SCAN can give a metal moments that are too large, or that the real one lacks, and can choose the wrong order.", "r²SCAN's large moments on Mn made several metals' volumes over 5% too large in our tests."], "structure": {"cell": {"a": 4.23, "c": 3.071}, "sites": [["V", "1a", 0, 0, 0], ["Mn", "2e", 0, 0.5, 0.5], ["Rh", "1c", 0.5, 0.5, 0]], "relaxed_in": "r²SCAN", "starting_structure": "a calculated one from the Alexandria database"}, "values": {"unscreened_plasma_energy_of_free_electrons_eV": 4.49, "least_unscreened_plasma_energy_over_polarisations_eV": 4.42, "polarisation_of_plasmon_and_onset": "none, as they are those of the mean ε", "lowest_plasmon_eV": 9.33, "interband_onset_eV": null, "reflectance_percent": {"450 nm": 53, "550 nm": 50, "633 nm": 49, "650 nm": 50}, "permittivity_at_633_nm": {"ε1": 9.2, "ε2": 19}, "dip_in_reflectance": {"wavelength_nm": 600, "reflectance_percent": 48}, "interband_ε2": {"0.5 eV": 17, "0.75 eV": 31, "1 eV": 26, "1.25 eV": 21, "1.5 eV": 18, "2 eV": 18, "3 eV": 23, "5 eV": 11}, "colour_CIELAB": {"L*": 76, "a*": -1, "b*": -3, "C*": 3}, "sunlight_absorbed_by_an_opaque_piece_percent": 46, "daylight_through_a_10_nm_film_percent": 20, "width_of_hyperbolic_range_eV": 0.0, "absorption_of_a_small_sphere_in_water_um2_per_um3": {"400 to 700 nm": 9.8, "700 to 1350 nm": 5.6}, "mean_interband_ε2_from_800_to_2500_nm": 23}, "ground_state": {"method": "r²SCAN", "program": "dft", "energy_above_hull_meV_per_atom": 0, "magnetic_order": "ferrimagnetic"}, "notes_on_the_results": {"notes": ["The free electrons' plasma energy is 4.49 eV (4.4 across c and 4.6 along c). The mean ε₁ first rises through zero at 1.14 eV, but with an ε₂ of 23 that is too damped to count as a plasmon. The lowest zero that is sharp, or has little loss, is the plasmon at 9.33 eV.", "Up to 8 eV, the mean ε₂ of the transitions between bands has local peaks of 31 at 0.8 eV and 25 at 2.4 eV. It is already over 1 at 0.3 eV, the lowest energy that is looked at, so no onset is given. A clear window, in which it stays under 1 just above the plasmon, is looked for only where the plasmon lies under 5 eV.", "The absorption of a small sphere of it in water has no strong, clear peak between 0.5 and 5 eV, but rises to 45 μm² per μm³ by 5 eV. The sphere's plasmon needs ε₁ near −3.5 and a small ε₂.", "From 1.10 eV to 1.74 eV, ε₁ is negative for one polarisation and positive for another, and that is the widest of several such stretches. But to count as hyperbolic it has to be larger in size than ε₂ in both, and no such range is 0.05 eV wide. Within that stretch it comes nearest at 1.44 eV, where ε is 10 + 15i across c and −5.0 + 27i along c."]}, "run_times": {"this_property": ["r²SCAN single point with independent-particle optics (4 atoms, 3,630 k-points, 1,815-point k-mesh for the optics, 73 bands, k·p interpolation between the k-points, spin-polarised): 2.4 min on 4 vCPUs (Intel Xeon)."]}}